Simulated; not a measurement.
{"formula": "Ba2RhZn3Sn4", "space_group": "P-4m2", "property": "electric field gradients and quadrupole couplings", "method": {"name": "r²SCAN", "program": "dft", "known_error": "In our tests on 74 crystals, 83 quadrupole couplings of various elements lay typically 10% from the measured ones, and within 25% four times in five, though small ones can be far off."}, "notes": ["The gradients are for atoms at rest. Vzz is the tensor's principal value of largest size. A coupling is the size of eQVzz/h, for the isotope's tabulated quadrupole moment Q (Stone, IAEA, INDC(NDS)-0833, 2021). A site's number counts its element's sites in the structure's order.", "Spin–orbit coupling is left out, which can move the gradients at and beside Sn. In our tests it moved some heavy elements' by next to nothing, and Bi's in Bi₂Se₃ by over half."], "caution": "Some of these results are doubtful; see the notes after them.", "values": {"sites": {"Ba": {"Vzz_1e21_V_per_m2": -1.89, "asymmetry": 0.4, "isotope": "137Ba", "quadrupole_coupling_size_MHz": 10.8, "highest_NQR_line_MHz": 5.53}, "Rh": {"Vzz_1e21_V_per_m2": 1.41, "asymmetry": 0.0}, "Zn1": {"Vzz_1e21_V_per_m2": -0.84, "asymmetry": 0.0, "Vzz_axis": "along c", "isotope": "67Zn", "quadrupole_coupling_size_MHz": 2.49, "highest_NQR_line_MHz": 0.746}, "Zn2": {"Vzz_1e21_V_per_m2": -1.01, "asymmetry": 0.55, "Vzz_axis": "along c (towards a neighbouring Sn)", "isotope": "67Zn", "quadrupole_coupling_size_MHz": 2.99, "highest_NQR_line_MHz": 0.85}, "Sn1": {"Vzz_1e21_V_per_m2": -20.5, "asymmetry": 0.0}, "Sn2": {"Vzz_1e21_V_per_m2": -17.2, "asymmetry": 0.0}, "Sn3": {"Vzz_1e21_V_per_m2": -5.28, "asymmetry": 0.51}}}, "structure": {"cell": {"a": 4.771, "c": 11.035}, "sites": [["Ba", "2g", 0, 0.5, 0.2397], ["Rh", "1a", 0, 0, 0], ["Zn", "1b", 0.5, 0.5, 0], ["Zn", "2g", 0, 0.5, 0.6376], ["Sn", "1c", 0.5, 0.5, 0.5], ["Sn", "1d", 0, 0, 0.5], ["Sn", "2g", 0, 0.5, 0.8859]], "relaxed_in": "r²SCAN", "starting_structure": "a calculated one from the Alexandria database"}, "ground_state": {"method": "r²SCAN", "program": "dft", "energy_above_hull_meV_per_atom": 109, "magnetic_order": "none"}, "notes_on_the_results": {"notes": ["At Ba, Rh, Sn1, Sn2 and Sn3, a coarser mesh of k-points may change the gradient by up to a quarter, or by 0.04 × 10²¹ V/m² where it is small."]}, "run_times": {"this_property": ["r²SCAN single point with electric field gradients (10 atoms, 1,568 k-points): 66 s on 16 vCPUs (Intel Xeon).", "r²SCAN single point with electric field gradients (10 atoms, 726 k-points): 50 s on 4 vCPUs (AMD EPYC).", "Together these used 21 vCPU-minutes."]}}